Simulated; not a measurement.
{"series": "Guests making the same hops into vacancies of amorphous W₆₄B₂₀N₁₆, in which only the guest changes", "guest": "La", "host": "amorphous W₆₄B₂₀N₁₆", "what": "One La atom on a site of W, hopping into a vacancy of that site's element beside it. A real glass needn't diffuse by vacancies, which can close up, above all when it's warm.", "method": "Plane-wave PAW DFT in our DFT code, in neutral cells at the host's own lattice, with a Gaussian smearing of 0.1 eV and no vibrational terms. r²SCAN relaxed the atoms to about 0.025 eV/Å, and ran climbing-image elastic bands to 0.06, at the one k-point (¼, ¼, ¼) and without the program's default test that a top has only one unstable direction. Its energies are single points with a search for lower electronic states, on a shifted 2×2×2 mesh, with a smooth cutoff centred on 510 eV, and are extrapolated to no smearing. PBEsol and RPBE have the same structures, scaled to the host's volume in that functional, with no relaxation or search of their own, so a very low barrier can come out negative. They start from r²SCAN's state, or for a foreign guest from V to Ni afresh, with a moment on it.", "search": "The learned potential PET-MAD-S 1.6 tried 24 random vacancies, each with up to three of its nearest like atoms. 24 stayed open at both ends of a hop with a barrier, and each took its easiest such hop. r²SCAN ran 12 of them for the host's own atom, and these are among those that it confirmed. So they aren't a fair sample of all its sites, and probably favour that atom over a guest. A guest starts from that atom's band. The potential also relaxed three bowed paths for it, and r²SCAN ran the lowest that went another way, if that was about as low. Other neighbours' hops, and the vacancy's way back round the guest, weren't tried.", "definitions": "The substitution energy is that of exchanging a host atom for the guest, with both elements as reservoirs. It and the binding count from any lower state to which the host relaxed once its atom was put back (host_settled_by_eV). A vacancy's formation energy is against its own element too. The binding is positive where the guest makes the vacancy cheaper to form. The barrier is the path's top over its start. The activation over the host's own atom is the guest's barrier, less that atom's on the same hop and less the binding. An element's reference is its crystal, relaxed in each functional: double hexagonal close-packed La; body-centred cubic W. A rate is (kT/h) exp(−barrier/kT), with that prefactor assumed, for a guest that is already at the start. It ignores the hop back, and so is no rate of diffusion. Neighbours lie within 0.45 Å of the sum of the two covalent radii. Charges and volumes are Bader's, and are null where the program warned of unstable basins at or beside the guest, and for Be, whose charges proved erratic. Moments are Hirshfeld's, and in a host that is otherwise no magnet a small one on the cell alone may be an artefact. atoms_near lists those within 3.6 Å of the guest, by their x, y and z from it in Å. band is at the one k-point, and gives each image's distance of the guest from its start in Å, and its energy in eV. Of the other bands, an unfinished one was usually stopped as too high, so its top is no saddle, and one to no well ends under 0.05 eV below its top. band's_warnings are the program's own codes. estimated_change_at_a_relaxed_volume_eV comes from the pressures and the bulk modulus, and isn't included in any value.", "lab_check": "This sort of host hasn't been checked. In metallic glasses, changes between guests in the main method's mean activation over the host's own atom missed those in measured activation energies of diffusion by 105% of their size.", "known_errors": "Sites differ, and one guest's barriers in one host scatter by a median 60% of their mean. A missed path leaves a barrier too high. Twice as many bowed paths from another seed moved 48 barriers by a mean of 0.000 eV (0.0% of their mean size). Going from the one k-point to the mesh moved 1309 barriers of voids and vacancies by a mean of 0.05 eV (5% of their mean size), and a 3×3×3 mesh then moved 16 voids' barriers by a mean of 0.02 eV (1% of their mean size). VASP's r²SCAN, on the same structures, differed from 23 barriers by a mean of 0.005 eV (0.5% of their mean size). The test of a top's order left 13 voids' barriers unchanged, 12 of them in metallic glasses. Three more, in trial cells of nitrides, gave no comparison, as the repeat found a lower start. No larger cell was tried.", "the_host": {"cells": "3 periodic cells with no surface, chosen from four or five for a low energy and no strong Bragg peak, though so small a cell can be partly ordered or demixed. Learned potentials quenched them from the melt (NEP89, under 1 GPa, at about 10 and 200 K/ps; PET-MAD-S 1.6 at about 400 K/ps), with springs to keep hot anions from pairing. The learned PET-MAD-S 1.6 annealed each briefly and kept whichever of 630 or more local disturbances, swaps of unlike atoms among them, lowered it, and r²SCAN relaxed it to about zero stress. Such a glass can still settle further, and a deposited film can be more porous, less pure or crystalline.", "atoms_in_a_cell": {"B": 22, "N": 18, "W": 70}, "in_r²SCAN_without_spin": {"density_g_cm3": 16.06, "one_cell's_rough_bulk_modulus_GPa": 290, "states_at_the_Fermi_level_per_eV_and_atom": 0.43, "mean_Bader_charges_e": {"B": -0.95, "N": -1.54, "W": 0.7}}}, "over_the_hops": {"on_W_sites": {"substitution_energy_eV": {"count": 4, "mean": {"r²SCAN": 1.71, "PBEsol": 1.66, "RPBE": 1.56}, "r²SCAN's_range": [1.0, 2.86], "r²SCAN's_standard_error": 0.41, "methods'_agreement_beyond_0.05_eV": {"on_each_member's_sign": {"agree": 4, "disagree": 0}, "on_each_pair's_order": {"agree": 6, "disagree": 0}}}, "binding_to_the_vacancy_eV": null, "barrier_eV": null, "activation_over_the_host's_own_atom_eV": null}}, "hops": [{"hop": 1, "cell": 2, "between_sites_of": "W", "no_barrier": "From both sites the guest relaxed to within 1 Å of one place, so it makes no hop between them.", "no_binding": "The guest's places with and without the vacancy are 1.5 Å apart, so the difference between two sites might count as binding.", "doubts": ["Some of these results are doubtful; see the notes after them."], "substitution_energy_eV": {"r²SCAN": 1.29, "PBEsol": 1.14, "RPBE": 1.24}, "barrier_of_the_host's_own_atom_eV": {"r²SCAN": 1.01, "PBEsol": 0.71, "RPBE": 0.78}, "vacancy's_formation_energy_with_no_guest_eV": {"r²SCAN": 1.49, "PBEsol": 1.82, "RPBE": 1.51}, "in_r²SCAN": {"with_no_vacancy": {"distance_from_the_site_Å": 0.5, "neighbours": {"B": {"count": 3, "shortest_Å": 2.59, "mean_Å": 2.82}, "N": {"count": 3, "shortest_Å": 2.26, "mean_Å": 2.59}, "W": {"count": 14, "shortest_Å": 2.77, "mean_Å": 3.26}}, "charge_e": 1.21, "volume_Å³": 16.7, "moment_μB": 0.0}, "at_the_start": {"neighbours": {"B": {"count": 4, "shortest_Å": 2.56, "mean_Å": 2.88}, "N": {"count": 3, "shortest_Å": 2.58, "mean_Å": 2.65}, "W": {"count": 14, "shortest_Å": 2.69, "mean_Å": 3.4}}, "charge_e": 1.31, "volume_Å³": 17.7, "moment_μB": 0.0, "atoms_near": "B -0.98 2.30 -0.55; N 2.27 -1.21 0.13; N -0.03 -2.67 0.19; W 0.81 -0.39 -2.53; N -1.52 -0.71 -2.11; B -2.31 0.09 1.65; B 1.98 1.86 -1.16; W 1.29 -2.07 1.71; W -1.16 2.21 1.67; W -0.57 -0.11 3.08; B 1.66 -0.10 2.71; W -1.47 1.41 -2.56; W -1.80 -2.37 1.36; W 3.17 0.05 -1.14; W 1.63 -2.82 -1.04; W 0.88 3.48 0.16"}}, "notes_on_the_results": {"doubts": ["At the start, a host atom lies over 1 Å from its place in the hop of the host's own atom."]}}, {"hop": 2, "cell": 2, "between_sites_of": "W", "no_barrier": "From both sites the guest relaxed to within 1 Å of one place, so it makes no hop between them.", "no_binding": "The guest's places with and without the vacancy are 1.8 Å apart, so the difference between two sites would count as binding.", "doubts": ["At the start, the guest lies over 1 Å from its place in the hop of the host's own atom."], "substitution_energy_eV": {"r²SCAN": 2.86, "PBEsol": 2.58, "RPBE": 2.58}, "barrier_of_the_host's_own_atom_eV": {"r²SCAN": 1.18, "PBEsol": 1.02, "RPBE": 1.04}, "vacancy's_formation_energy_with_no_guest_eV": {"r²SCAN": 1.67, "PBEsol": 1.92, "RPBE": 1.61}, "in_r²SCAN": {"with_no_vacancy": {"distance_from_the_site_Å": 0.5, "neighbours": {"B": {"count": 4, "shortest_Å": 2.67, "mean_Å": 2.76}, "N": {"count": 1, "shortest_Å": 2.32, "mean_Å": 2.32}, "W": {"count": 12, "shortest_Å": 2.93, "mean_Å": 3.18}}, "charge_e": 1.17, "volume_Å³": 17.1, "moment_μB": 0.0}, "at_the_start": {"neighbours": {"B": {"count": 2, "shortest_Å": 2.51, "mean_Å": 2.55}, "N": {"count": 2, "shortest_Å": 2.62, "mean_Å": 2.65}, "W": {"count": 14, "shortest_Å": 2.89, "mean_Å": 3.42}}, "charge_e": 1.27, "volume_Å³": 18.4, "moment_μB": 0.0, "atoms_near": "B -0.57 1.86 1.59; B -0.97 -2.05 -1.27; N 1.91 0.17 1.78; N 0.82 0.22 -2.54; W -2.73 -0.91 0.21; W 2.24 1.23 -1.47; W 2.74 -1.17 0.62; W 1.63 -1.66 -2.02; W 0.44 3.10 0.10; W -2.50 1.85 0.48; W 0.69 -3.18 -0.21; N 0.10 -2.78 1.69; W -1.71 0.50 2.84; B -3.11 0.51 -1.46; W 1.15 1.64 2.87"}}}, {"hop": 3, "cell": 3, "between_sites_of": "W", "no_barrier": "From both sites the guest relaxed to within 1 Å of one place, so it makes no hop between them.", "no_binding": "The guest's places with and without the vacancy are 1.0 Å apart, so the difference between two sites might count as binding.", "substitution_energy_eV": {"r²SCAN": 1.68, "PBEsol": 1.88, "RPBE": 1.57}, "barrier_of_the_host's_own_atom_eV": {"r²SCAN": 0.77, "PBEsol": 0.74, "RPBE": 0.65}, "vacancy's_formation_energy_with_no_guest_eV": {"r²SCAN": 1.85, "PBEsol": 2.05, "RPBE": 1.83}, "in_r²SCAN": {"with_no_vacancy": {"distance_from_the_site_Å": 0.5, "neighbours": {"B": {"count": 1, "shortest_Å": 2.75, "mean_Å": 2.75}, "N": {"count": 3, "shortest_Å": 2.26, "mean_Å": 2.63}, "W": {"count": 13, "shortest_Å": 2.69, "mean_Å": 3.29}}, "charge_e": 1.25, "volume_Å³": 17.7, "moment_μB": 0.0}, "at_the_start": {"neighbours": {"B": {"count": 1, "shortest_Å": 2.85, "mean_Å": 2.85}, "N": {"count": 2, "shortest_Å": 2.37, "mean_Å": 2.47}, "W": {"count": 14, "shortest_Å": 2.7, "mean_Å": 3.32}}, "charge_e": 1.25, "volume_Å³": 18.4, "moment_μB": 0.0, "atoms_near": "N -0.78 2.00 -1.02; N 1.90 0.90 -1.48; W 0.07 -2.68 0.28; B 1.61 -1.99 -1.27; W -1.77 2.40 0.68; W 1.04 2.65 1.18; W 0.15 -1.57 2.74; W 2.51 -1.71 0.93; W -2.45 -1.86 -0.82; W 1.13 -0.41 -2.95; W -2.14 0.98 -2.20; W -0.16 1.09 3.11; W 0.61 2.15 -2.49; W 3.19 0.97 0.37"}}}, {"hop": 4, "cell": 3, "between_sites_of": "W", "no_barrier": "From both sites the guest relaxed to within 1 Å of one place, so it makes no hop between them.", "left_the_site": "With no vacancy beside it, the guest slid 1.3 Å off the site.", "no_binding": "The guest's places with and without the vacancy are 2.0 Å apart, so the difference between two sites would count as binding.", "substitution_energy_eV": {"r²SCAN": 1.0, "PBEsol": 1.05, "RPBE": 0.86}, "barrier_of_the_host's_own_atom_eV": {"r²SCAN": 0.58, "PBEsol": 0.49, "RPBE": 0.55}, "vacancy's_formation_energy_with_no_guest_eV": {"r²SCAN": 2.36, "PBEsol": 2.52, "RPBE": 2.25}, "in_r²SCAN": {"with_no_vacancy": {"distance_from_the_site_Å": 1.3, "neighbours": {"B": {"count": 5, "shortest_Å": 2.53, "mean_Å": 2.92}, "N": {"count": 2, "shortest_Å": 2.87, "mean_Å": 2.92}, "W": {"count": 17, "shortest_Å": 3.05, "mean_Å": 3.52}}, "charge_e": 1.4, "volume_Å³": 18.4, "moment_μB": 0.0}, "at_the_start": {"neighbours": {"B": {"count": 5, "shortest_Å": 2.44, "mean_Å": 2.8}, "W": {"count": 14, "shortest_Å": 2.68, "mean_Å": 3.45}}, "charge_e": 1.2, "volume_Å³": 18.8, "moment_μB": 0.0, "atoms_near": "B -2.23 -0.99 0.13; B 0.83 2.52 0.40; W 0.50 -1.95 -1.78; B 1.84 -0.62 2.05; B 0.07 0.06 2.86; W -1.06 2.25 1.68; W 2.87 1.13 -0.42; B -0.01 -2.88 1.33; W 1.78 1.77 2.19; W -3.27 1.00 -0.09; W 1.65 0.81 -2.90; W -1.69 -1.73 2.47; W 2.32 -2.49 0.68; W -0.75 -0.14 -3.44; W -0.82 3.37 -0.77"}}}], "run_times": ["r²SCAN relaxations and elastic bands in our DFT code, for a hop into a vacancy, 4 runs (109 atoms): 33 to 39 s each on one H200.", "searches for lower electronic states, and single points in r²SCAN, PBEsol and RPBE, in our DFT code, 7 runs (109 to 110 atoms): 34 to 102 s each on one H200.", "a search for paths on the learned potential PET-MAD-S 1.6, 4 runs (109 atoms): 50 to 86 s each on 4 vCPUs (AMD EPYC).", "r²SCAN relaxations and elastic bands in our DFT code, for a hop into a vacancy, 4 runs (109 atoms): 21 to 39 s each on one H100.", "searches for lower electronic states, and single points in r²SCAN, PBEsol and RPBE, in our DFT code, 8 runs (109 to 110 atoms): 31 to 44 s each on one H100.", "r²SCAN relaxations in our DFT code, of a guest on the host's site, 4 runs (110 atoms): 198 to 504 s each on 8 vCPUs (AMD EPYC 9755, Intel Xeon 6975P-C).", "r²SCAN relaxation of an element's crystal in our DFT code, 2 runs (1 to 4 atoms): 9 to 338 s each on 8 vCPUs (AMD EPYC).", "PBEsol relaxation of an element's crystal in our DFT code, 2 runs (1 to 4 atoms): 7 to 19 s each on 8 vCPUs (AMD EPYC).", "RPBE relaxation of an element's crystal in our DFT code, 2 runs (1 to 4 atoms): 8 to 20 s each on 8 vCPUs (AMD EPYC)."]}